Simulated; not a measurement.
{"formula": "K3PaU2S6", "space_group": "C2/m", "property": "band gap", "method": {"name": "HSE06, without phonons or spin–orbit coupling", "program": "dft", "known_error": "In our tests HSE06 left no gap in two magnets that are measured to have one of about 1 eV or more."}, "notes": ["The calculation keeps the crystal's symmetry, so it could miss a gap that needs orbitals or charges to order, or atoms to pair.", "The remaining notes are on the crystal's structure and ground state.", "Few compounds of Pa have been made, so a missing competing phase is likelier than usual.", "A partly filled 5f shell has several states in r²SCAN, and a calculation can end in one that is up to 0.1 eV per atom above the lowest, with another gap and another ranking of the magnetic orders.", "The ground state's moments on protactinium and uranium are the spins alone, without the orbital moments that spin–orbit coupling brings. The real moments on protactinium and uranium, and their order, may be quite different, or they may vanish.", "r²SCAN puts the filled 5f levels of protactinium and uranium too high and the empty ones too low, which can close a gap.", "r²SCAN+rVV10 can give a metal moments that are too large, or that the real one lacks, and can choose the wrong order."], "values": {"band_gap_eV": 0.0}, "structure": {"cell": {"a": 6.976, "b": 12.086, "c": 7.773, "beta": 107.42}, "sites": [["K", "2a", 0, 0, 0], ["K", "4g", 0, 0.3321, 0], ["Pa", "2d", 0, 0.5, 0.5], ["U", "4h", 0, 0.1665, 0.5], ["S", "4i", 0.2431, 0, 0.7124], ["S", "8j", 0.2346, 0.336, 0.712]], "relaxed_in": "r²SCAN+rVV10", "starting_structure": "a calculated one from the Alexandria database"}, "ground_state": {"method": "r²SCAN+rVV10", "program": "dft", "energy_above_hull_meV_per_atom": 17, "band_gap_eV": 0.0, "band_gap_with_spin_orbit_eV": 0.0, "magnetic_order": "antiferromagnetic"}, "notes_on_the_results": {"notes": ["The remaining notes are on the crystal's structure and ground state.", "Spin–orbit coupling takes the ground state's density of states at the Fermi level from 0.40 to 0.26 per eV per atom."]}, "run_times": {"this_property": ["HSE06 single point with band energies, 2 runs (24 atoms, 30 k-points, bands at 10 k-points, spin-polarised): 19 to 87 min each on 32 vCPUs (Intel Xeon).", "PBEsol+U single point, 3 runs (24 atoms, 9 k-points, spin-polarised): 47 s to 2.5 min each on 4 vCPUs (Intel Xeon), summing to 4.3 min.", "PBEsol+U search for the lowest filling of the orbitals (24 atoms, 9 k-points, spin-polarised, light settings): 2.3 min on 4 vCPUs (Intel Xeon).", "HSE06 single point with band energies, with its SCF unconverged, 4 runs (24 atoms, 30 k-points, bands at 10 k-points, spin-polarised): 4.3 to 9.4 min each on 32 vCPUs (Intel Xeon), summing to 29 min.", "Together these used 72 vCPU-hours."]}}